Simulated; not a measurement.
{"formula": "Tl2Cu2SnS4", "space_group": "Ibam", "property": "relaxed structure and ground state", "method": {"name": "vdW-DF-cx", "program": "VASP 6.6.1", "in_general": "The crystal is relaxed with density functional theory in VASP, a plane-wave PAW code, using vdW-DF-cx, a nonlocal van der Waals functional, with spin. DFT starts from a learned potential's guess (PET-MAD or PET-OMat) where that lies near the starting structure, and from the starting structure too where the guess goes far. A few collinear magnetic orders are tried wherever a moment survives, and the relaxation keeps the starting symmetry unless such an order lowers it. All this is at 0 K, for perfectly ordered crystals, without zero-point energy, spin–orbit coupling or a Hubbard U. VASP gives the energies, forces and stresses, and our own optimiser moves the atoms and the cell, with the stress corrected for the finite cutoff.", "caveats": ["Spin–orbit coupling, which is left out, may narrow or close this gap. In our tests on 202 insulators with thallium, pooled over methods from PBE and r²SCAN to hybrids and G₀W₀, it took 0.15 eV off the gap in the median, and up to 1.0."]}, "structure": {"cell": {"a": 5.255, "b": 11.279, "c": 13.408}, "sites": [["Tl", "8j", 0.2398, 0.378, 0], ["Cu", "8g", 0, 0.274, 0.25], ["Sn", "4a", 0, 0, 0.25], ["S", "16k", 0.238, 0.1308, 0.1407]], "relaxed_in": "vdW-DF-cx", "starting_structure": "a measured one from the Crystallography Open Database", "before_relaxation": {"space_group": "Ibam", "cell": {"a": 5.379, "b": 11.268, "c": 13.413}, "sites": [["Tl", "8j", 0.2345, 0.3784, 0], ["Cu", "8g", 0, 0.2809, 0.25], ["Sn", "4a", 0, 0, 0.25], ["S", "16k", 0.2309, 0.1283, 0.1415]]}}, "values": {"volume_Å3_per_atom": 22.08, "density_g_per_cm3": 6.54, "formation_energy_eV_per_atom": -0.337, "band_gap_eV": 0.08, "least_direct_gap_eV": 0.58, "magnetic_order": "none"}, "measured": ["Measured at 175 K: a = 5.379 Å, b = 11.268 Å and c = 13.413 Å (McGuire et al., Chemistry of Materials, 2005; COD 4000522). The relaxed volume is 2.2% smaller. In the measured cell, the relaxed fractional coordinates put every atom within 0.08 Å of its measured place."], "notes_on_the_results": {"notes": ["Relaxed Tl₂Cu₂SnS₄: space group Ibam, 18 atoms in the primitive cell, 22.08 Å³ per atom, 6.54 g/cm³", "Neighbours: Tl has 8 S at 3.23 to 3.42 Å and 1 Tl at 3.73 Å [TlS₈ cube]. Cu has 4 S (2 at 2.28 and 2 at 2.51 Å) and 2 Cu at 2.68 Å [CuS₄ tetrahedron, uneven bonds, angles 100 to 124°]. Sn has 4 S at 2.43 Å [SnS₄ tetrahedron, angles 105 to 118°]. S has 2 Cu at 2.28 and 2.51 Å, 1 Sn at 2.43 Å and 4 Tl at 3.23 to 3.42 Å. The shortest Cu–Sn distance is 3.09 Å, Tl–Cu 3.77 Å and Tl–Sn 3.87 Å.", "Formation energy: −0.337 eV per atom, from hcp Tl (space group P6_3/mmc), fcc Cu (space group Fm-3m), white Sn (space group I4_1/amd; vdW-DF-cx puts this form 56 meV per atom lower than grey Sn) and orthorhombic S₈ (space group Fddd).", "Magnetism: no moments survive from a start with parallel spins.", "Band gap (vdW-DF-cx): 0.08 eV, indirect, from a point near k = (0.36, 0, 0) to Γ. The least direct gap is 0.58 eV, at Γ. Spin–orbit coupling, which is left out, may narrow or close this gap. In our tests on 202 insulators with thallium, pooled over methods from PBE and r²SCAN to hybrids and G₀W₀, it took 0.15 eV off the gap in the median, and up to 1.0. Here k is in the reciprocal axes of the conventional cell."]}, "run_times": {"this_calculation": ["VASP, vdW-DF-cx single point, 2 runs (18 atoms): 1.9 min (12 k-points, spin-polarised, light settings) and 5.2 min (96 k-points) on 32 vCPUs.", "The learned potential PET-OMat, finite-difference Hessian to precondition DFT's relaxation, 3 runs (18 atoms): 10 to 18 s each on 4 vCPUs, summing to 43 s.", "VASP, vdW-DF-cx relaxation, 3 runs (18 atoms): from 11 min (72 k-points, 6 steps) to 24 min (24 k-points, 6 steps) on 32 vCPUs, summing to 48 min.", "VASP, vdW-DF-cx single point with band energies (18 atoms, 72 k-points, bands at 90 k-points): 13 min on 32 vCPUs (Intel Xeon).", "Together these used 36 vCPU-hours."]}}